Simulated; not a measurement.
{"formula": "CuN3", "space_group": "I4_1/amd", "property": "the electronic and static permittivities, Born charges and optical vibrations at Γ", "method": {"name": "the dielectric response, starting from the crystal as relaxed in HSE06", "program": "our DFT code", "run_in": "HSE06", "as_run": ["Our DFT code calculated the response to a field and the vibrations at Γ by perturbation theory in HSE06, for the relaxed crystal. The force constants come from a coarser k-mesh than usual, and are corrected by the change that r²SCAN shows between the two."], "by_quantity": ["birefringence: HSE06, of the electrons alone, at long wavelengths; in size", "refractive index: HSE06, of the electrons alone, at long wavelengths"], "in_general": "Perturbation theory gives the electronic permittivity and, except in most magnets, the Born charges. Where it can't take the ground state's functional, another stands in. Harmonic vibrations give the ions' part. Against measurements, r²SCAN's electronic permittivity was typically 5% off (HSE06's 2%), at worst 31% high or 66% low, and the top frequency 3%. Across 120 crystals, r²SCAN's static permittivity was typically 4% off below 20, and 21% above. Our DFT code gives the electrons' response and force constants. A repeat uses VASP. Our own scripts take slopes where runs give only forces or Berry phases, impose symmetry and sum rules, find the modes, and apply Gonze and Lee's formulas."}, "notes": ["Our DFT code calculated the response to a field and the vibrations at Γ by perturbation theory in HSE06, for the relaxed crystal. The force constants come from a coarser k-mesh than usual, and are corrected by the change that r²SCAN shows between the two."], "caution": "Some of these results are doubtful; see the notes after them.", "values": {"electronic_permittivity": 3.03, "static_permittivity": null, "refractive_index": 1.741, "birefringence": 0.756, "lowest_optical_vibration_at_Γ_in_cm⁻¹": -27, "highest_vibration_at_Γ_without_the_longitudinal_shift_in_cm⁻¹": 2301, "highest_vibration_at_Γ_with_the_longitudinal_shift_in_cm⁻¹": 2409}, "structure": {"origin_choice": 2, "cell": {"a": 10.041, "c": 5.821}, "sites": [["Cu", "8c", 0, 0, 0], ["N", "8d", 0, 0, 0.5], ["N", "16h", 0, 0.032, 0.6911]], "relaxed_in": "HSE06", "starting_structure": "a measured one from the Crystallography Open Database"}, "notes_on_the_results": {"notes": ["Electronic permittivity ε∞, with the ions held: 2.11 in the plane of a and b and 4.88 along c, with a mean of 3.03. Well below the gap and above the vibrations, the mean gives a refractive index of 1.741, and the birefringence is 0.756, with the higher index for a field along c.", "Born charges in e, as means over directions: Cu +0.78 (principal values +0.52, +0.69 and +1.12), N1 +1.94 (principal values +0.04, +0.05 and +5.74), N2 −1.36 (principal values −3.38, −0.38 and −0.31).", "The static permittivity is too unsure to count as a result. A polar vibration, at 11 cm⁻¹, is too near zero to tell whether the crystal would distort, since for such a vibration a real frequency under 24 cm⁻¹ can't be told from an imaginary one. As calculated, the static permittivity would be 3.66 in the plane of a and b and 7.73 along c, with a mean of 5.01.", "Optical vibrations at Γ, without the longitudinal shift, run from 27i to 2301 cm⁻¹, and number 45. Other imaginary ones lie at 4i cm⁻¹. The lowest one's kinetic energy is 100% N, and the highest one's 100% N. With the field that a long polar wave brings, the highest frequency in any direction is 2409 cm⁻¹.", "By site, the lowest vibration's kinetic energy is 100% N2."], "on_the_method": {"caveats": ["Other imaginary ones lie at 4i cm⁻¹.", "The static permittivity is too unsure to count as a result. A polar vibration, at 11 cm⁻¹, is too near zero to tell whether the crystal would distort, since for such a vibration a real frequency under 24 cm⁻¹ can't be told from an imaginary one."]}}, "run_times": {"this_calculation": ["Our DFT code, HSE06 DFPT Γ-point phonons with their ground state (16 atoms, 3×3×3 k-mesh): 6.8 min on 32 vCPUs (AMD EPYC).", "Our DFT code, r²SCAN DFPT Γ-point phonons with their ground state, 2 runs (16 atoms): 69 s (3×3×3 k-mesh) and 4.1 min (48 k-points) on 16 vCPUs.", "Our DFT code, HSE06 single point (16 atoms, 3×3×3 k-mesh): 29 s on 16 vCPUs (AMD EPYC).", "Our DFT code, HSE06 DFPT permittivity and Born charges with their ground state (16 atoms, 3×3×3 k-mesh, 4×4×4 k-mesh for the field's response in a reduced basis, 2×2×2 k-mesh for the exact exchange in that response): 12 min on 32 vCPUs (AMD EPYC).", "Together these used 12 vCPU-hours."]}}